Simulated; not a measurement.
{"material": "ZnO with Mn on 8.33% of the cation sites, stress-free", "series": ["ZnO with 4 X on cation sites, in a cell of 48 formula units, stress-free: the element X changes", "ZnO with n Mn on cation sites, in a cell of 48 formula units, stress-free: the number n changes"], "method": "Plane-wave PAW DFT in our DFT code, with static nuclei, in a neutral periodic cell of 48 formula units, Zn44Mn4O48. Structures were searched with the learned potential PET-MAD, which also proposed the steps, and relaxed on r²SCAN+rVV10's forces at the k-point (¼, ¼, ¼). Values in r²SCAN, PBEsol and LDA are each relaxed again in that functional, on its own lattice, and HSE06's are single points on the r²SCAN+rVV10 structures. Energies, gaps and charges are taken on four k-points that include Γ, after a search for lower electronic states, which also tries spin in the main method, and in the others if the gap is narrow. A gap is between the last filled and the first empty level there, a defect's included. The smooth cutoff is centred at 570 eV, or 510 eV in HSE06. The cell's size and c/a are free, and it keeps its hexagonal shape. The cations are in one fixed quasi-random arrangement. The moments of Mn start high and parallel, and there is no Hubbard U. The search for lower states seldom changes that order, though opposed moments can lie lower, and by unlike amounts in different structures. Coordinations are Hoppe's effective ones, with their weighted bond lengths. The dopants' and vacancies' sites aren't searched again in the reversed state, so it can differ in energy. Uniform reversal is a climbing elastic band on which the columns of atoms along c are held in step. The atoms are otherwise free. A barrier is its top over the starting state. That top wasn't tested for a second unstable direction, so a lower way may lie beside it. The polarisation is half the charge that a reversal moves along c, by Berry phases. Those phases, and the images' and the reversed state's energies, are at (¼, ¼, ¼). The steepest slope is the field along c at which the band's own path would run downhill throughout. Nothing is relaxed in a field, so it only estimates the intrinsic coercive field. Real films switch by nuclei and moving walls, at lower fields. The free path holds no atoms, and its barrier depends on the cell's size. It was searched with PET-MAD, on which its way between the saddles rests. The other methods have only the saddle that is highest in the main one.", "known_errors": ["The checks against measurements give mean differences, for r²SCAN+rVV10 unless another method is named. Our marks were set beforehand. A value's is in brackets, and changes between compositions or stresses have to be within 50% of their size, with 80% going the right way.", "The polarisation, against the remanent one of AlScN, AlBN, AlYN, AlGdN, GaScN and ZnMgO films: 7% off on 15 values (mark 10%); the changes are 37% off; 6 of 6 go the right way. This met our marks.", "The steepest slope of a uniform reversal's energy against its polarisation, in stress-free cells, against alloy films' coercive fields: 4.0 times as large on 9 values (mark 50%). This missed our marks. In clamped AlScN it's 6 times. Films switch by nuclei and moving walls.", "That slope's relative changes, against those of coercive fields: the changes are 39% off; 12 of 14 go the right way. This met our marks.", "Barriers have no measured values. Other dopants weren't checked, nor the effects of vacancies.", "VASP's r²SCAN+rVV10 differs by 1% on 6 barriers (of 228 meV per formula unit on average).", "In undoped crystals, on 24 barriers (of 409 meV per formula unit on average), the differences from the RPA are 3% for r²SCAN+rVV10, 4% for r²SCAN, 8% for PBEsol, 4% for LDA and 2% for HSE06.", "The free path is searched twice, the second time harder, and the lower sound one is kept. ", "Our DFT code warns that the Berry phases' mesh is coarse, but 2×2×4 k-points changed 7 polarisations by 0.2% at most.", "Another quasi-random arrangement of the dopants changed 12 uniform barriers by 4% on average, and 19 meV per formula unit at most."], "doubts": ["Some of these results are doubtful; see the notes after them."], "starting_state": {"r²SCAN+rVV10": {"a_A": 3.236, "c_A": 5.211, "c_over_a": 1.61, "mean_u": 0.3797, "least_and_most_buckling_of_a_column_A": [0.59, 0.64], "volume_per_cation_site_A3": 23.64, "by_element": {"Zn": {"coordination": 4.0, "bond_A": 1.968, "bader_charge_e": 1.29}, "Mn": {"coordination": 4.0, "bond_A": 2.031, "bader_charge_e": 1.43}, "O": {"coordination": 4.0, "bond_A": 1.972, "bader_charge_e": -1.3}}, "moment_muB": 20.0}, "gap_eV": {"r²SCAN+rVV10": 0.07, "HSE06": 1.63}}, "uniform_reversal": {"by the layered hexagonal structure": {"motion": "Each buckled layer flattens, and buckles the other way.", "barrier_meV_per_formula_unit": {"r²SCAN+rVV10": 98.9, "r²SCAN": 110.3, "PBEsol": 113.2, "LDA": 115.3, "HSE06": 121.8}, "no_polarisation": {"r²SCAN+rVV10": "The gap falls under 0.15 eV on this route.", "r²SCAN": "The gap falls under 0.15 eV on this route.", "PBEsol": "The gap falls under 0.15 eV on this route.", "LDA": "The gap falls under 0.15 eV on this route."}, "reversed_state's_energy_meV_per_formula_unit": {"r²SCAN+rVV10": 0.0, "r²SCAN": 0.0, "PBEsol": 0.0, "LDA": 0.0}, "r²SCAN+rVV10": {"images": {"energy_meV_per_formula_unit": [0.0, 6.7, 24.6, 49.7, 75.8, 95.1, 99.8, 95.9, 76.8, 49.9, 24.8, 6.8, 0.0], "largest_force_left_eV_per_A": 0.04}}, "top": {"r²SCAN+rVV10": {"a_A": 3.427, "c_A": 4.449, "c_over_a": 1.298, "mean_u": 0.4984, "least_and_most_buckling_of_a_column_A": [0.01, 0.01], "volume_per_cation_site_A3": 22.62, "by_element": {"Zn": {"coordination": 4.4, "bond_A": 2.026, "bader_charge_e": 1.31}, "Mn": {"coordination": 4.7, "bond_A": 2.094, "bader_charge_e": 1.47}, "O": {"coordination": 4.4, "bond_A": 2.031, "bader_charge_e": -1.32}}, "moment_muB": 20.0}, "gap_eV": {"r²SCAN+rVV10": 0.0, "HSE06": 1.43}}}}, "lowest_free_path_found": {"search": "PET-MAD relaxed 10 paths, towards 1 reversed state. The one that was kept, by its r²SCAN+rVV10 top, began as the route by the layered hexagonal structure, taken by single columns. It has 20 high summits in PET-MAD, of which r²SCAN+rVV10 refined 5.", "barrier_meV_per_formula_unit": {"r²SCAN+rVV10": 65.3, "r²SCAN": 60.3, "PBEsol": 57.7, "LDA": 65.0, "HSE06": 54.3}, "r²SCAN+rVV10": {"barrier_eV_per_cell": 3.13, "barrier_over_the_lowest_uniform_one": 0.66, "columns_at_the_top": {"under a fifth of the way": 17, "on their way": 1, "over four fifths of the way": 6}}, "top": {"r²SCAN+rVV10": {"a_A": 3.267, "c_A": 5.218, "c_over_a": 1.597, "mean_u": 0.4418, "least_and_most_buckling_of_a_column_A": [-0.58, 0.64], "volume_per_cation_site_A3": 24.11, "by_element": {"Zn": {"coordination": 3.9, "bond_A": 1.965, "bader_charge_e": 1.29}, "Mn": {"coordination": 4.0, "bond_A": 2.028, "bader_charge_e": 1.44}, "O": {"coordination": 3.9, "bond_A": 1.969, "bader_charge_e": -1.3}}, "moment_muB": 20.0}, "gap_eV": {"r²SCAN+rVV10": 0.07, "HSE06": 1.56}}}, "changes": {"from": "ZnO, stress-free", "the barrier to uniform reversal by the layered hexagonal structure, in meV per formula unit": {"r²SCAN+rVV10": -8.7, "r²SCAN": -8.5, "PBEsol": -8.5, "LDA": -9.1, "HSE06": -9.4, "methods_agree_on_the_sign": "yes"}, "the barrier on the lowest free path found, in meV per formula unit": {"r²SCAN+rVV10": -1.6, "r²SCAN": -1.6, "PBEsol": -2.1, "LDA": -2.2, "HSE06": -1.4, "methods_agree_on_the_sign": "too close to tell"}}, "r²SCAN+rVV10_structure_at_the_top_by_the_layered_hexagonal_structure": {"cell_A": [[10.281, 0.0, 0.0], [0.0, 11.871, 0.0], [0.0, 0.0, 8.897]], "fractional_positions": {"Zn": "0.0001 0.0007 0.9703; 0.1664 0.2502 0.9702; 0.0005 0.1669 0.2198; 0.1652 0.4166 0.2191; 0.9982 0.0007 0.4704; 0.1646 0.2503 0.4703; 0.0000 0.1670 0.7209; 0.1648 0.4165 0.7210; 0.9997 0.5000 0.9703; 0.1659 0.7500 0.9699; 0.0009 0.6663 0.2197; 0.1652 0.9162 0.2193; 0.9975 0.4999 0.4702; 0.1640 0.7503 0.4705; 0.9997 0.6661 0.7208; 0.1648 0.9164 0.7212; 0.3327 0.9998 0.9704; 0.5002 0.2479 0.9710; 0.3322 0.1677 0.2196; 0.5001 0.4145 0.2200; 0.5019 0.2485 0.4703; 0.3320 0.1660 0.7212; 0.3326 0.5007 0.9705; 0.4993 0.7508 0.9696; 0.3320 0.6683 0.2192; 0.5000 0.9182 0.2194; 0.5011 0.7509 0.4710; 0.3322 0.6690 0.7209; 0.5010 0.9168 0.7213; 0.6672 0.9997 0.9704; 0.8335 0.2494 0.9705; 0.6673 0.1661 0.2199; 0.8344 0.4145 0.2197; 0.6689 0.9997 0.4704; 0.8334 0.2494 0.4703; 0.6683 0.1646 0.7210; 0.8351 0.4158 0.7211; 0.6681 0.4996 0.9705; 0.8347 0.7509 0.9700; 0.8347 0.9183 0.2197; 0.6693 0.4994 0.4707; 0.8346 0.7508 0.4708; 0.6681 0.6683 0.7211; 0.8344 0.9170 0.7210", "Mn": "0.3328 0.0000 0.4702; 0.5016 0.4154 0.7221; 0.3317 0.5013 0.4685; 0.6671 0.6668 0.2199", "O": "0.0005 0.0014 0.2181; 0.1661 0.2503 0.2181; 0.9996 0.1662 0.4705; 0.1602 0.4149 0.4678; 0.9999 0.0008 0.7210; 0.1666 0.2503 0.7209; 0.0000 0.1671 0.9686; 0.1666 0.4168 0.9707; 0.9991 0.5003 0.2180; 0.1658 0.7500 0.2179; 0.9993 0.6654 0.4705; 0.1603 0.9149 0.4688; 0.9999 0.5000 0.7209; 0.1653 0.7507 0.7209; 0.9997 0.6663 0.9684; 0.1663 0.9167 0.9701; 0.3324 0.0006 0.2191; 0.4999 0.2484 0.2184; 0.3326 0.1723 0.4693; 0.5049 0.4146 0.4705; 0.3324 0.9989 0.7200; 0.5007 0.2432 0.7212; 0.3326 0.1664 0.9699; 0.4997 0.4161 0.9697; 0.3336 0.5004 0.2188; 0.4953 0.7532 0.2179; 0.3329 0.6733 0.4695; 0.5057 0.9155 0.4706; 0.3287 0.5026 0.7190; 0.5004 0.7499 0.7211; 0.3330 0.6670 0.9691; 0.4999 0.9175 0.9684; 0.6671 0.9997 0.2182; 0.8341 0.2486 0.2201; 0.6676 0.1655 0.4686; 0.8335 0.4154 0.4694; 0.6679 0.9990 0.7210; 0.8331 0.2496 0.7191; 0.6676 0.1663 0.9708; 0.8340 0.4155 0.9698; 0.6671 0.4945 0.2182; 0.8390 0.7531 0.2201; 0.6673 0.6663 0.4697; 0.8338 0.9167 0.4698; 0.6729 0.5029 0.7214; 0.8344 0.7510 0.7191; 0.6672 0.6673 0.9697; 0.8339 0.9169 0.9694"}}, "notes_on_the_results": {"doubts": ["In r²SCAN+rVV10 the wurtzite phase has almost no gap, for which these k-points are few.", "In r²SCAN+rVV10 the top of the route by the layered hexagonal structure has almost no gap, for which these k-points are few.", "In r²SCAN+rVV10 the free path's top has almost no gap, for which these k-points are few."]}, "run_times": ["one route's r²SCAN+rVV10 relaxations and elastic bands in our DFT code, with starts and steps from PET-MAD (96 atoms): 1,767 s on 8 vCPUs (AMD EPYC 9755).", "a search for paths with PET-MAD, and its r²SCAN+rVV10 saddles in our DFT code, 2 runs (96 atoms): 2,122 to 3,558 s each on 16 vCPUs (Intel Xeon 6975P-C).", "r²SCAN+rVV10 single points in our DFT code, with a search for lower electronic states and Bader charges (96 atoms): 3,049 s on 8 vCPUs (AMD EPYC 9755).", "the phases, bands and saddle relaxed again in r²SCAN, in our DFT code, with steps from PET-MAD (96 atoms): 1,085 s on 8 vCPUs (AMD EPYC 9755).", "r²SCAN single points in our DFT code, with a search for lower electronic states (96 atoms): 2,077 s on 8 vCPUs (AMD EPYC 9755).", "the phases, bands and saddle relaxed again in PBEsol, in our DFT code, with steps from PET-MAD (96 atoms): 1,116 s on 8 vCPUs (AMD EPYC 9755).", "PBEsol single points in our DFT code, with a search for lower electronic states (96 atoms): 1,157 s on 8 vCPUs (AMD EPYC 9755).", "the phases, bands and saddle relaxed again in LDA, in our DFT code, with steps from PET-MAD (96 atoms): 1,274 s on 8 vCPUs (AMD EPYC 9755).", "LDA single points in our DFT code, with a search for lower electronic states (96 atoms): 762 s on 8 vCPUs (AMD EPYC 9755).", "HSE06 single points in our DFT code, with a search for lower electronic states (96 atoms): 117 s on one H100.", "r²SCAN+rVV10 single points in our DFT code, with a search for lower electronic states and Berry phases (96 atoms): 2,583 s on 8 vCPUs (AMD EPYC 9755).", "r²SCAN single points in our DFT code, with a search for lower electronic states and Berry phases (96 atoms): 2,338 s on 8 vCPUs (AMD EPYC 9755).", "PBEsol single points in our DFT code, with a search for lower electronic states and Berry phases (96 atoms): 1,007 s on 8 vCPUs (AMD EPYC 9755).", "LDA single points in our DFT code, with a search for lower electronic states and Berry phases (96 atoms): 993 s on 8 vCPUs (AMD EPYC 9755)."]}